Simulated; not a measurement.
{"formula": "Na2Mn(CO3)(SO4)", "space_group": "P2_1/m", "property": "magnetic ground state among collinear orders", "method": {"name": "r²SCAN+U (U = 1.7 eV on Mn)", "program": "dft", "known_error": "On oxides and halides with a U in our tests, it told rightly whether a magnet has a net moment or is an antiferromagnet in 158 of 184, missed measured ordered moments by 0.3 μB on average, and gave an order to 10 of 11 that really have none. Its competing phases and elements may have used any of our builds. Put on one zero, their energies agreed within 0.13 meV per atom in nine of ten, but about one magnetic run in fifty ended in another state."}, "notes": ["The moments are spins alone, and a site's is that within a sphere whose radius is about 0.4 of its atom's shortest bond.", "In our tests on oxides of divalent Mn or Ni, the gap in r²SCAN with a U was mostly too narrow, by up to 1.8 eV."], "caution": "Some of these results are doubtful; see the notes after them.", "structure": {"cell": {"a": 5.249, "b": 6.769, "c": 9.026, "beta": 91.18}, "sites": [["Na", "4f", 0.2308, 0.0065, 0.2945], ["Mn", "2e", 0.7721, 0.25, 0.1359], ["C", "2e", 0.7243, 0.25, 0.419], ["S", "2e", 0.2738, 0.25, 0.9219], ["O", "2e", 0.1811, 0.25, 0.0766], ["O", "2e", 0.5338, 0.25, 0.3228], ["O", "2e", 0.5589, 0.25, 0.9276], ["O", "2e", 0.6889, 0.25, 0.5562], ["O", "2e", 0.9486, 0.25, 0.3615], ["O", "4f", 0.1798, 0.0727, 0.8434]], "relaxed_in": "r²SCAN+U (U = 1.7 eV on Mn)", "starting_structure": "a calculated one from the Materials Project"}, "values": {"magnetic_order": "antiferromagnetic", "kind_of_order_is_decided_in_this_method": true, "net_moment_μB_per_formula_unit": 0.0, "site_moments_μB": {"Mn": [4.22, -4.22]}, "list_of_orders": [{"order": "the ground state's order (spins opposed in half of the Mn–Mn pairs at 4.84 Å, half at 5.03 Å, all at 5.25 Å and half at 7.73 Å)", "energy_meV_per_magnetic_atom": -2.3}, {"order": "spins opposed in half of the Mn–Mn pairs at 4.84 Å, half at 5.03 Å, none at 5.25 Å and half at 7.73 Å", "energy_meV_per_magnetic_atom": -1.9}, {"order": "spins opposed in none of the Mn–Mn pairs at 4.84 Å, all at 5.03 Å, all at 5.25 Å and none at 7.73 Å", "energy_meV_per_magnetic_atom": -0.9}, {"order": "spins opposed in none of the Mn–Mn pairs at 4.84 Å, all at 5.03 Å, all at 5.25 Å and all at 7.73 Å", "energy_meV_per_magnetic_atom": -0.9}, {"order": "spins opposed in all of the Mn–Mn pairs at 4.84 Å, all at 5.03 Å, none at 5.25 Å and none at 7.73 Å", "energy_meV_per_magnetic_atom": -0.6}, {"order": "parallel spins", "energy_meV_per_magnetic_atom": 0}]}, "ground_state": {"method": "r²SCAN+U", "program": "dft", "energy_above_hull_meV_per_atom": 56}, "notes_on_the_results": {"notes": ["By their coarse meshes of k-points, the list's energies can be several meV off.", "Spins are opposed in half of the Mn–Mn pairs at 4.84 Å and in half at 5.03 Å. The spins form alternating (110) layers, 4.1 Å apart.", "This is the lowest state found from ten collinear starts. The list's distances and energies, per Mn, are from rougher runs with fewer k-points, on the structure relaxed from parallel spins. With the full k-points, and relaxed only where that promised a gain, this state lies 2.3 meV per Mn below parallel spins. Relaxing this order promised next to no gain, so its structure is the one to which the parallel start relaxed. The list leaves out further states, from −0.6 up."]}}